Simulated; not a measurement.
{"material": "amorphous SiO₂/largely crystalline HfO₂ with an oxide layer of 75% Lu and 25% Ca", "family": "dipole layers between amorphous silica and largely crystalline hafnia", "design": {"dopant": "Ca", "codopant": "Lu", "share": 75}, "added_cations_1e14_per_cm2": {"Ca": 1.81, "Lu": 5.44}, "method": "Learned potentials made this structure. NEP89 quenched the two films, and PET-MAD relaxed them, and then, with every mass set to 25 u, melted the middle of the stack at 5000 K, held it at 3200 K for 4.5 ps, cooled it to 1400 K in 9 ps and then to 100 K, and relaxed it. r²SCAN at 500 eV (PAW, Γ point, dipole correction) then relaxed it for up to 12 steps, towards 0.12 eV/Å. Atoms tagged 0 stayed where the potentials put them, and those tagged 2 moved as one body. The undoped stacks' and crystalline oxides' values were calculated beforehand in the DFT code, with the same PAW files. A threshold shift is the vacuum step of a blank, which is the same stack with a layer of HfO₂, less this stack's.", "check_against_measurements": "This method missed its check: for six elements, differences between mean shifts were 0.32 V off, where 0.25 was allowed and predicting no change gives 0.44. That supports a large change's direction, and not its size. The other quantities are unchecked. No measured shift was compared for Ca. No measured shift was compared for Lu.", "limits": "There is no silicon channel, gate metal or fixed charge, and the layer was put at the interface by hand. The potentials have no explicit long-range electrostatics. PET-MAD's energies favour large dipoles more than r²SCAN's do, so it probably exaggerates differences between layers. The slab's free faces can set its gap. The melt's height is fixed by an assumed volume for each oxide, which the added thickness mostly repeats.", "note": "This is one small glass. Its step scatters from glass to glass by 0.6 to 1.2 V, depending on the layer, so only the mean of many is a prediction. A state's shares are as the DFT code divides it among the atoms, and another division would give other shares.", "zero_of_the_shifts": "The blank only adds HfO₂ to HfO₂, which should shift nothing, yet its vacuum step lies 0.26 ± 0.05 V from that of the stack with no layer, for an unknown cause. So the zero of these shifts is unsure by about that much, and those from the blank were mostly more negative than the measured ones.", "threshold_shift_of_all_cells_V": {"mean": -0.442, "standard_error": 0.078, "cells": 128, "mean_from_the_stack_with_no_layer": -0.178}, "r2SCAN": {"vacuum_step_hafnia_less_silica_eV": 0.124, "slab_gap_eV": 4.033, "highest_filled_state_shares": {"Si": 0.0, "O": 0.86, "Hf": 0.01, "Lu": 0.11, "Ca": 0.01}, "lowest_empty_state_shares": {"Si": 0.01, "O": 0.48, "Hf": 0.48, "Lu": 0.03, "Ca": 0.0}, "threshold_shift_V": -0.52, "largest_force_left_eV_per_angstrom": 0.106, "dopants": {"Ca": {"effective_coordination_number": 5.01, "oxygen_bond_angstrom": 2.391, "share_of_its_oxygens_on_Si": 0.75, "share_of_its_oxygens_on_Hf": 0.33}, "Lu": {"effective_coordination_number": 5.19, "oxygen_bond_angstrom": 2.219, "share_of_its_oxygens_on_Si": 0.5, "share_of_its_oxygens_on_Hf": 0.68}}, "Si_O_Si_bridges": 38, "oxygens_on_one_Si": 21, "O_O_bonds": 0}, "structure_from_the_learned_potentials": {"cell_angstrom": [10.5, 10.5, 30.0], "elements": "Si O O Si Si Si Si O O Si Si O Si O O O O O O Si O O Si O O O O Si O Si O Si O O O O O O Si O O O Si O Si O Si Si O Si O Si Si O O Si O O O O O O O Si O Si O O O O O O O O O O Hf O O O O O O Hf Hf O Hf Hf Hf Hf O Hf O O Hf Hf Hf O O O O O O Hf Hf O O O O O O O Hf O O Hf O O O O O Hf O Hf O O O O O O O Hf O Hf O Hf Hf O O O Hf O Hf Hf Lu Ca O Lu O O Lu Lu O Ca O Lu O O Lu O O O O", "tags": "1110011111001010100011011001101010001010101110000111001010011011011101011112112112111111121112112111212211211121221112212111221212211211211122111111111111111111111", "positions_angstrom": [[9.471, 8.464, 17.033], [4.159, 1.711, 17.692], [2.346, 9.875, 11.631], [3.596, 3.694, 6.682], [5.059, 10.08, 8.502], [4.966, 3.463, 11.394], [2.818, 5.968, 17.082], [4.756, 9.75, 12.639], [0.068, 9.475, 17.689], [1.266, 9.861, 12.879], [6.963, 6.134, 8.269], [6.933, 4.547, 8.56], [9.431, 9.789, 10.967], [4.485, 0.013, 5.291], [3.008, 5.596, 10.041], [4.47, 0.942, 7.805], [2.562, 3.109, 14.366], [0.477, 1.61, 7.949], [4.698, 9.013, 7.354], [1.615, 8.083, 7.14], [4.02, 7.683, 11.33], [8.684, 3.769, 10.491], [4.222, 6.594, 6.634], [2.551, 0.739, 15.871], [6.25, 2.913, 10.557], [10.227, 4.294, 7.291], [6.672, 10.283, 8.668], [3.868, 9.329, 11.383], [1.488, 4.993, 17.062], [5.058, 1.201, 6.288], [7.621, 3.807, 15.227], [3.952, 9.093, 5.89], [10.199, 0.115, 9.815], [4.401, 7.62, 5.354], [2.312, 8.982, 5.931], [0.42, 6.954, 7.068], [1.902, 8.966, 14.041], [8.428, 6.353, 7.566], [2.982, 4.069, 9.478], [5.656, 6.439, 7.377], [8.347, 0.254, 11.646], [4.059, 3.789, 8.229], [4.193, 2.992, 14.261], [4.887, 4.395, 14.671], [7.433, 3.351, 9.524], [4.502, 2.638, 5.838], [7.608, 0.792, 7.769], [0.862, 3.185, 7.766], [8.03, 2.126, 8.641], [7.868, 7.406, 10.916], [10.4, 9.226, 12.19], [9.691, 5.044, 10.809], [9.959, 5.845, 7.807], [2.048, 3.235, 6.665], [8.848, 8.482, 10.208], [10.395, 0.1, 8.202], [6.888, 6.906, 9.71], [1.39, 3.783, 9.192], [3.802, 5.15, 6.033], [4.388, 9.831, 9.929], [0.717, 0.803, 13.523], [8.996, 0.065, 7.34], [5.052, 5.102, 11.53], [3.722, 6.094, 11.416], [0.916, 9.347, 7.941], [4.279, 0.672, 16.287], [3.566, 3.115, 10.64], [7.309, 8.075, 12.276], [6.688, 1.162, 6.453], [10.152, 5.787, 9.433], [2.917, 7.122, 7.549], [8.747, 6.168, 11.561], [3.811, 7.644, 21.183], [6.434, 3.59, 17.473], [9.294, 7.498, 20.925], [6.795, 0.288, 24.709], [9.247, 4.822, 15.639], [9.079, 10.134, 19.979], [8.725, 6.064, 23.069], [1.043, 1.935, 17.779], [2.861, 6.936, 18.39], [9.989, 4.024, 22.327], [7.036, 8.955, 14.852], [7.98, 3.539, 18.98], [8.389, 6.928, 19.175], [9.83, 8.569, 15.485], [6.013, 8.717, 16.591], [5.345, 6.862, 19.991], [0.209, 2.4, 21.49], [5.323, 5.865, 23.578], [1.13, 8.374, 20.341], [5.586, 2.465, 21.901], [2.564, 6.951, 15.816], [3.636, 9.456, 23.537], [9.853, 0.796, 18.403], [10.406, 5.904, 21.7], [7.662, 7.643, 22.362], [3.508, 10.337, 20.551], [4.31, 5.076, 20.012], [4.054, 2.289, 20.534], [6.707, 4.866, 24.552], [2.661, 3.379, 19.052], [0.427, 7.565, 22.833], [5.555, 9.907, 23.518], [2.853, 8.572, 19.551], [7.019, 8.15, 20.426], [7.469, 2.731, 22.619], [5.218, 8.554, 18.717], [9.379, 3.99, 17.48], [6.202, 6.207, 21.767], [2.047, 2.528, 22.453], [2.598, 9.947, 18.126], [2.799, 0.599, 22.281], [6.121, 7.935, 23.689], [5.936, 0.289, 16.81], [0.905, 1.748, 15.33], [0.94, 4.354, 20.386], [6.441, 0.32, 21.901], [4.681, 4.151, 22.555], [9.652, 1.152, 16.282], [3.569, 6.596, 24.08], [2.904, 4.177, 21.196], [8.915, 5.158, 19.933], [2.741, 1.195, 19.099], [8.604, 9.322, 22.98], [9.948, 0.856, 22.424], [7.938, 8.77, 17.696], [8.96, 2.452, 24.658], [9.691, 6.96, 17.658], [1.896, 5.69, 22.046], [4.516, 1.342, 23.105], [4.729, 3.538, 18.675], [0.246, 4.424, 11.827], [8.237, 0.98, 23.539], [7.906, 1.422, 18.356], [10.291, 9.311, 21.614], [8.362, 4.107, 23.754], [9.703, 2.572, 19.67], [1.143, 0.95, 20.336], [6.688, 6.006, 18.643], [2.519, 7.723, 22.836], [1.514, 9.654, 22.585], [0.724, 3.834, 18.47], [6.062, 5.137, 16.041], [1.889, 9.04, 16.198], [9.15, 2.148, 12.72], [7.794, 6.271, 15.59], [7.456, 1.738, 16.012], [4.828, 2.677, 12.781], [6.344, 3.143, 20.042], [8.611, 7.542, 14.079], [6.779, 10.152, 13.076], [4.166, 9.482, 15.914], [3.922, 7.723, 14.124], [5.299, 6.999, 15.886], [1.287, 4.842, 13.592], [2.897, 5.957, 12.785], [10.163, 6.013, 14.302], [6.968, 10.166, 19.612], [4.154, 4.961, 17.222], [10.409, 3.377, 14.655], [7.629, 1.292, 14.012], [4.814, 1.76, 15.143]]}, "structure_after_r2SCAN": {"cell_angstrom": [10.5, 10.5, 30.0], "elements": "Si O O Si Si Si Si O O Si Si O Si O O O O O O Si O O Si O O O O Si O Si O Si O O O O O O Si O O O Si O Si O Si Si O Si O Si Si O O Si O O O O O O O Si O Si O O O O O O O O O O Hf O O O O O O Hf Hf O Hf Hf Hf Hf O Hf O O Hf Hf Hf O O O O O O Hf Hf O O O O O O O Hf O O Hf O O O O O Hf O Hf O O O O O O O Hf O Hf O Hf Hf O O O Hf O Hf Hf Lu Ca O Lu O O Lu Lu O Ca O Lu O O Lu O O O O", "tags": "1110011111001010100011011001101010001010101110000111001010011011011101011112112112111111121112112111212211211121221112212111221212211211211122111111111111111111111", "positions_angstrom": [[9.624, 8.448, 16.939], [4.292, 1.688, 17.581], [2.374, 9.857, 11.575], [3.596, 3.694, 6.682], [5.059, 10.08, 8.502], [4.99, 3.446, 11.341], [2.977, 5.929, 16.982], [4.788, 9.724, 12.625], [0.22, 9.46, 17.594], [1.325, 9.825, 12.844], [6.963, 6.134, 8.269], [6.933, 4.547, 8.56], [9.477, 9.765, 10.958], [4.485, 0.013, 5.291], [3.028, 5.603, 10.003], [4.47, 0.942, 7.805], [2.692, 3.097, 14.342], [0.477, 1.61, 7.949], [4.698, 9.013, 7.354], [1.615, 8.083, 7.14], [4.086, 7.678, 11.269], [8.692, 3.783, 10.476], [4.222, 6.594, 6.634], [2.686, 0.701, 15.772], [6.25, 2.869, 10.498], [10.227, 4.294, 7.291], [6.672, 10.283, 8.668], [3.9, 9.318, 11.367], [1.656, 4.944, 16.956], [5.058, 1.201, 6.288], [7.768, 3.809, 15.132], [3.952, 9.093, 5.89], [10.236, 0.11, 9.814], [4.401, 7.62, 5.354], [2.312, 8.982, 5.931], [0.42, 6.954, 7.068], [2.004, 8.917, 13.966], [8.428, 6.353, 7.566], [2.981, 4.069, 9.472], [5.656, 6.439, 7.377], [8.408, 0.239, 11.635], [4.059, 3.789, 8.229], [4.318, 2.974, 14.211], [5.035, 4.371, 14.59], [7.444, 3.353, 9.514], [4.502, 2.638, 5.838], [7.608, 0.792, 7.769], [0.862, 3.185, 7.766], [8.03, 2.126, 8.641], [7.891, 7.41, 10.89], [10.445, 9.179, 12.175], [9.71, 5.045, 10.797], [9.959, 5.845, 7.807], [2.048, 3.235, 6.665], [8.891, 8.468, 10.181], [10.395, 0.1, 8.202], [6.896, 6.915, 9.699], [1.39, 3.783, 9.192], [3.802, 5.15, 6.033], [4.399, 9.848, 9.923], [0.811, 0.764, 13.49], [8.996, 0.065, 7.34], [5.11, 5.085, 11.439], [3.791, 6.091, 11.353], [0.916, 9.347, 7.941], [4.41, 0.634, 16.197], [3.557, 3.118, 10.637], [7.326, 8.085, 12.233], [6.688, 1.162, 6.453], [10.167, 5.798, 9.426], [2.917, 7.122, 7.549], [8.771, 6.174, 11.549], [3.984, 7.617, 21.073], [6.583, 3.545, 17.368], [9.457, 7.474, 20.811], [6.959, 0.259, 24.596], [9.39, 4.82, 15.56], [9.23, 10.11, 19.887], [8.889, 6.036, 22.955], [1.192, 1.911, 17.656], [3.011, 6.89, 18.294], [10.153, 3.995, 22.214], [7.186, 8.952, 14.784], [8.13, 3.523, 18.882], [8.545, 6.9, 19.069], [9.98, 8.559, 15.392], [6.148, 8.686, 16.509], [5.509, 6.812, 19.894], [0.368, 2.373, 21.382], [5.487, 5.836, 23.465], [1.301, 8.34, 20.233], [5.741, 2.456, 21.796], [2.719, 6.915, 15.725], [3.8, 9.427, 23.423], [10.0, 0.773, 18.311], [10.568, 5.878, 21.588], [7.826, 7.614, 22.249], [3.66, 10.303, 20.44], [4.468, 5.037, 19.907], [4.22, 2.245, 20.422], [6.871, 4.837, 24.439], [2.808, 3.339, 18.961], [0.591, 7.536, 22.719], [5.719, 9.878, 23.405], [3.02, 8.537, 19.439], [7.174, 8.113, 20.316], [7.633, 2.702, 22.506], [5.368, 8.501, 18.609], [9.521, 3.992, 17.391], [6.371, 6.167, 21.654], [2.211, 2.499, 22.34], [2.755, 9.915, 18.021], [2.963, 0.57, 22.168], [6.285, 7.906, 23.575], [6.062, 0.255, 16.733], [1.043, 1.731, 15.3], [1.099, 4.344, 20.272], [6.605, 0.291, 21.788], [4.845, 4.122, 22.442], [9.768, 1.146, 16.209], [3.733, 6.567, 23.967], [3.052, 4.144, 21.096], [9.076, 5.137, 19.832], [2.894, 1.162, 18.996], [8.768, 9.293, 22.866], [10.112, 0.827, 22.31], [8.096, 8.74, 17.596], [9.124, 2.423, 24.545], [9.863, 6.944, 17.562], [2.06, 5.662, 21.933], [4.68, 1.313, 22.992], [4.881, 3.506, 18.579], [0.286, 4.426, 11.789], [8.401, 0.951, 23.426], [8.047, 1.395, 18.279], [10.456, 9.283, 21.51], [8.526, 4.078, 23.64], [9.858, 2.559, 19.563], [1.286, 0.935, 20.209], [6.854, 5.957, 18.522], [2.683, 7.694, 22.723], [1.678, 9.626, 22.471], [0.879, 3.805, 18.371], [6.222, 5.119, 15.95], [2.019, 8.989, 16.111], [9.258, 2.147, 12.718], [7.95, 6.274, 15.514], [7.57, 1.74, 15.963], [4.894, 2.646, 12.716], [6.505, 3.107, 19.944], [8.751, 7.546, 13.98], [6.831, 10.165, 13.057], [4.306, 9.45, 15.814], [4.067, 7.697, 14.044], [5.448, 6.978, 15.779], [1.399, 4.818, 13.536], [3.003, 5.937, 12.736], [10.308, 6.016, 14.223], [7.118, 10.151, 19.53], [4.315, 4.934, 17.126], [10.543, 3.355, 14.586], [7.71, 1.308, 13.961], [4.949, 1.728, 15.061]]}, "run_times": ["melt and quench of 2 cells with the learned potential PET-MAD, 64 runs (163 atoms): 2,431 to 6,362 s each on 4 vCPUs (AMD EPYC, Intel Xeon).", "r²SCAN relaxation, 128 runs (163 atoms): 152 to 1,458 s each on 16 vCPUs (AMD EPYC, Intel Xeon).", "HSE06 single point, 4 runs (163 atoms): 861 to 1,273 s each on 16 vCPUs (AMD EPYC, Intel Xeon)."]}